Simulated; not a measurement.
{"film": "amorphous In–Ga–Zn oxide (In:Ga:Zn = 3:1:1)", "defect": "none", "method": "Plane-wave PAW DFT in VASP 6.6.1, with the potentials In_d, Ga_d_GW, Zn, O and H, at 450 eV, in a periodic amorphous cell of about 72 metal atoms, made self-consistent at the one k-point (¼, ¼, ¼). Each run begins with a rough one in PBEsol, which in a charged cell gives a BRMIX warning, as it starts from neutral atoms. Every run is a single point at a structure that r²SCAN relaxed in our DFT code, in a cell that a learned potential had quenched. r²SCAN and LAK are meta-GGAs, and HSE06 is a screened hybrid. A shift is a core electron's binding energy, as XPS sees it, less its element's mean in the perfect cell. An initial-state shift has no hole, and is that of the depth of r²SCAN's 1s level, for the metals too. A shift with the hole comes from the cost in total energy of taking an electron from one atom's O 1s, In 3d, Ga 2p or Zn 2p shell and out of the cell, while the valence electrons relax, without spin, and the atoms and the other core electrons are held. That cost less the 1s level's depth is set against its mean over eight O, or two atoms of that metal, drawn at random from the perfect cell, and the difference is added to the initial-state shift. So a cell's drawn atoms of one element have the same mean shift in every method, and the methods' agreement on the metals is partly by construction. The crystals were relaxed in r²SCAN in VASP, and then run likewise. In, Ga and Zn count as bonded to O within 2.65, 2.35 and 2.5 Å, and to H within 2.45, 2.2 and 2.25, and H to O within 1.3.", "film's_making": "The film is modelled by 8 cubic, periodic and stoichiometric cells of 168 atoms, with no surface and no hydrogen of their own. A learned potential cooled each from a melt, at 10 K/ps from 1,900 to 700 K, at no pressure. r²SCAN relaxed the cells to zero pressure, though a cube keeps a shear stress of about 1 GPa, and aged them: it put a vacancy (neutral, and +2) or a proton at each O, or a hydride beside each metal atom, relaxed, undid that and relaxed again, and kept any form that was over 0.04 eV lower with no O–O or metal–metal bond. A wider search can still find lower ones. A sputtered or ALD film isn't made so, and its structure may differ.", "known_errors": "An initial-state shift can have the wrong sign beside a defect: in our first 450 or so defects, r²SCAN's hole added 0.4 to 1.0 eV at a hydroxyl, and took 0.3 to 1.0 eV from a metal with trapped electrons, 0.2 ± 0.1 from a hydride's metal and 0.1 ± 0.2 from an O beside a vacancy. Beside a charged defect that was alone, with no free carriers, the shifts would be roughly 0.2 eV higher for each positive charge and lower for each negative one, which can be 100% of them, and that isn't added. The few drawn atoms leave the zero of the shifts with a hole unsure by about 0.04 eV, or 8% of a shift of 0.5 eV. In five defects' cells, a cutoff of 600 eV or four k-points moved r²SCAN's shifts by at most 0.01 eV, or 2% of their mean size. Between gases, such shifts were within about 5% of those of PySCF with all electrons, though each metal had only two or three gases. No larger cell was tried, and no second code has repeated a film.", "lab_check": "Against hydroxyls' measured O 1s shifts in eight crystalline hydroxides and oxyhydroxides, r²SCAN's were 14% (0.16 eV) off on average, mostly too small, which passes our bar of 25%. LAK's and HSE06's were 12% off. In amorphous InGaZnO₄, ZnGa₂O₄ and ZnAl₂O₄, seven separations of O 1s from a metal's line, less the same in that metal's own oxide, were 92% (0.23 eV) off in r²SCAN, which misses that bar, though the sources themselves scatter by 0.1 to 0.3 eV. The shifts of metal–metal bonds in GaSe and InSe had the right sign and were 33% too small, but are too few for a test. No shift at a vacancy or a hydride was checked.", "series": "XPS shifts: perfect cells of amorphous In–Ga–Zn oxide (In:Ga:Zn = 3:1:1)", "cell": {"name": "cell 6", "atoms": "In42 Ga14 Zn14 O98", "side_Å": 13.04, "film's_density_g/cm³": 6.27}, "atoms": [{"line": "In 3d of atom 4", "neighbours": "O at 2.11, 2.13, 2.14, 2.20, 2.22 and 2.41 Å; nearest metal Ga at 2.96 Å", "initial-state_shift_in_r²SCAN_eV": -0.03, "shift_with_the_hole_eV": {"r²SCAN": -0.02, "LAK": -0.01, "HSE06": -0.02}}, {"line": "In 3d of atom 23", "neighbours": "O at 2.06, 2.12, 2.12, 2.14 and 2.18 Å; nearest metal Zn at 3.02 Å", "initial-state_shift_in_r²SCAN_eV": -0.05, "shift_with_the_hole_eV": {"r²SCAN": -0.06, "LAK": -0.07, "HSE06": -0.06}}, {"line": "Ga 2p of atom 43", "neighbours": "O at 1.81, 1.82, 1.89 and 1.95 Å; nearest metal In at 3.00 Å", "initial-state_shift_in_r²SCAN_eV": 0.36, "shift_with_the_hole_eV": {"r²SCAN": 0.35, "LAK": 0.36, "HSE06": 0.37}}, {"line": "Ga 2p of atom 54", "neighbours": "O at 1.82, 1.84, 1.84 and 1.88 Å; nearest metal Ga at 3.08 Å", "initial-state_shift_in_r²SCAN_eV": -0.25, "shift_with_the_hole_eV": {"r²SCAN": -0.23, "LAK": -0.24, "HSE06": -0.25}}, {"line": "Zn 2p of atom 63", "neighbours": "O at 2.03, 2.06, 2.09, 2.12 and 2.22 Å; nearest metal In at 3.07 Å", "initial-state_shift_in_r²SCAN_eV": 0.05, "shift_with_the_hole_eV": {"r²SCAN": 0.16, "LAK": 0.18, "HSE06": 0.13}}, {"line": "Zn 2p of atom 66", "neighbours": "O at 1.88, 1.91 and 1.93 Å; nearest metal In at 3.02 Å", "initial-state_shift_in_r²SCAN_eV": 0.96, "shift_with_the_hole_eV": {"r²SCAN": 0.85, "LAK": 0.83, "HSE06": 0.88}}, {"line": "O 1s of atom 70", "neighbours_(and_how_many_O_each_metal_has)": "Ga at 1.89 Å (4 O), In at 2.17 Å (6 O), In at 2.20 Å (6 O), In at 2.29 Å (5 O)", "initial-state_shift_in_r²SCAN_eV": -0.05, "shift_with_the_hole_eV": {"r²SCAN": -0.02, "LAK": -0.01, "HSE06": -0.01}}, {"line": "O 1s of atom 96", "neighbours_(and_how_many_O_each_metal_has)": "Ga at 1.82 Å (4 O), In at 2.08 Å (6 O), In at 2.13 Å (5 O)", "initial-state_shift_in_r²SCAN_eV": -0.19, "shift_with_the_hole_eV": {"r²SCAN": -0.04, "LAK": -0.04, "HSE06": -0.05}}, {"line": "O 1s of atom 126", "neighbours_(and_how_many_O_each_metal_has)": "Zn at 2.01 Å (4 O), In at 2.12 Å (5 O), In at 2.15 Å (5 O), In at 2.18 Å (5 O)", "initial-state_shift_in_r²SCAN_eV": 0.39, "shift_with_the_hole_eV": {"r²SCAN": 0.32, "LAK": 0.32, "HSE06": 0.33}}, {"line": "O 1s of atom 129", "neighbours_(and_how_many_O_each_metal_has)": "In at 2.04 Å (4 O), In at 2.05 Å (6 O), In at 2.10 Å (5 O)", "initial-state_shift_in_r²SCAN_eV": 0.23, "shift_with_the_hole_eV": {"r²SCAN": 0.25, "LAK": 0.26, "HSE06": 0.28}}, {"line": "O 1s of atom 137", "neighbours_(and_how_many_O_each_metal_has)": "In at 2.14 Å (6 O), In at 2.20 Å (6 O), In at 2.20 Å (5 O), In at 2.24 Å (6 O)", "initial-state_shift_in_r²SCAN_eV": 0.42, "shift_with_the_hole_eV": {"r²SCAN": 0.27, "LAK": 0.3, "HSE06": 0.28}}, {"line": "O 1s of atom 142", "neighbours_(and_how_many_O_each_metal_has)": "Ga at 1.88 Å (4 O), Ga at 2.09 Å (5 O), In at 2.15 Å (5 O)", "initial-state_shift_in_r²SCAN_eV": -0.35, "shift_with_the_hole_eV": {"r²SCAN": -0.33, "LAK": -0.31, "HSE06": -0.35}}, {"line": "O 1s of atom 146", "neighbours_(and_how_many_O_each_metal_has)": "Ga at 1.90 Å (4 O), Zn at 2.01 Å (4 O), In at 2.17 Å (5 O), In at 2.28 Å (6 O)", "initial-state_shift_in_r²SCAN_eV": 0.43, "shift_with_the_hole_eV": {"r²SCAN": 0.46, "LAK": 0.45, "HSE06": 0.47}}, {"line": "O 1s of atom 161", "neighbours_(and_how_many_O_each_metal_has)": "Zn at 1.94 Å (4 O), Zn at 1.95 Å (5 O), In at 2.08 Å (6 O), In at 2.45 Å (6 O)", "initial-state_shift_in_r²SCAN_eV": -0.3, "shift_with_the_hole_eV": {"r²SCAN": -0.35, "LAK": -0.39, "HSE06": -0.39}}], "initial-state_shifts_of_all_its_atoms_in_r²SCAN_eV": {"In": {"atoms": 42, "standard_deviation": 0.22, "least": -0.45, "most": 0.51, "mean_by_neighbours,_where_three_or_more_have_them": {"the 18 with 5 O": 0.12, "the 23 with 6 O": -0.09}}, "Ga": {"atoms": 14, "standard_deviation": 0.19, "least": -0.26, "most": 0.36, "mean_by_neighbours,_where_three_or_more_have_them": {"the 10 with 4 O": -0.04, "the 4 with 5 O": 0.11}}, "Zn": {"atoms": 14, "standard_deviation": 0.32, "least": -0.5, "most": 0.96, "mean_by_neighbours,_where_three_or_more_have_them": {"the 11 with 4 O": -0.09}}, "O": {"atoms": 98, "standard_deviation": 0.29, "least": -0.77, "most": 0.77, "mean_by_neighbours,_where_three_or_more_have_them": {"the 14 with In2Ga": 0.01, "the 7 with In2GaZn": 0.24, "the 3 with In2Zn": -0.49, "the 6 with In2Zn2": -0.12, "the 9 with In3": -0.25, "the 10 with In3Ga": 0.24, "the 16 with In3Zn": 0.0, "the 12 with In4": 0.05, "the 6 with InGa2": 0.06, "the 7 with InGaZn": -0.13}}}, "mean_binding_energy_of_O_1s_less_a_metal_line's,_less_the_same_in_its_crystalline_oxide_eV": {"In 3d, against In₂O₃": {"r²SCAN": -0.01, "LAK": -0.01, "HSE06": -0.02}, "Ga 2p, against β-Ga₂O₃": {"r²SCAN": -0.42, "LAK": -0.38, "HSE06": -0.41}, "Zn 2p, against ZnO": {"r²SCAN": -0.33, "LAK": -0.34, "HSE06": -0.3}}, "mean_seconds_for_one_hole_on_16_vCPUs,_with_the_last_two_starting_from_r²SCAN's_orbitals": {"the start in PBEsol": 283, "r²SCAN": 448, "LAK": 605, "HSE06": 2827}, "run_times": ["r²SCAN ground state, with core levels and field gradients, in VASP (168 atoms): 889 s on 16 vCPUs (Intel Xeon).", "single points with a core hole in r²SCAN, then LAK, then HSE06, in VASP, 14 runs (168 atoms): 3,271 to 5,290 s each on 16 vCPUs (AMD EPYC, Intel Xeon).", "LAK ground state, with core levels and field gradients, in VASP (168 atoms): 1,070 s on 16 vCPUs (AMD EPYC).", "HSE06 ground state, with core levels and field gradients, in VASP (168 atoms): 3,174 s on 16 vCPUs (Intel Xeon)."]}